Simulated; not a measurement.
{"formula": "Ba2IrO5", "space_group": "Pnma", "property": "effective masses", "method": {"name": "r²SCAN without spin–orbit coupling or phonons, as the bare bands' conductivity masses, averaged over each edge's carriers at 300 K", "program": "The DFT code and BoltzTraP2 26.3.1", "known_error": "We have no test on magnets or on bands as narrow as its electrons' and holes', whose masses depend strongly on the functional, and whose real carriers often hop as small polarons."}, "notes": ["A carrier's mass is the harmonic mean over directions.", "The distance to the next band is the least at one k-point, among the states within 0.1 eV of the edge.", "Spin–orbit coupling on its heavy atoms can change the masses markedly.", "The moments are held in their order, which a real crystal may have lost at 300 K. Another order, even of nearly the same energy, can halve or double a heavy mass.", "Values are capped at 50 mₑ. A heavier mass is only rough, and the interpolation's noise can make it far too light.", "Coordinates of k are in the reciprocal axes of the conventional cell.", "The remaining notes are on the crystal's structure and ground state.", "With spin–orbit coupling a gap in r²SCAN is usually too narrow, so it needn't be nearer the real one than the gap without.", "The magnetic orders were compared without spin–orbit coupling, which is strong on Ir, and can change which is lowest.", "r²SCAN can choose the wrong magnetic order, or give one to a crystal that really has none."], "caution": "Some of these results are doubtful; see the notes after them.", "values": {"electron_mass_mₑ": 3.1, "electron_masses_by_direction_mₑ": {"along b": 1.7, "along a": 3.1, "along c": 18}, "electron_density_of_states_mass_mₑ": 3.3, "effective_density_of_conduction_states_at_300_K_per_cm3": 1.5e+20, "conduction_bottom_at": "zone-boundary point k = (0, 0.5, 0.5)", "distance_to_the_next_conduction_band_of_its_spin_eV": 0.01, "hole_mass_mₑ": 4.2, "hole_masses_by_direction_mₑ": {"along b": 1.7, "along a": 10, "along c": "over 50"}, "hole_density_of_states_mass_mₑ": 9.7, "effective_density_of_valence_states_at_300_K_per_cm3": 7.6e+20, "valence_top_at": "zone-boundary point k = (0.5, 0, 0)", "distance_to_the_next_valence_band_of_its_spin_eV": 0.0}, "structure": {"cell": {"a": 7.348, "b": 5.684, "c": 11.553}, "sites": [["Ba", "4c", 0.0165, 0.25, 0.2128], ["Ba", "4c", 0.3358, 0.25, 0.9202], ["Ir", "4c", 0.3307, 0.25, 0.5637], ["O", "4a", 0, 0, 0], ["O", "4c", 0.2077, 0.25, 0.4127], ["O", "4c", 0.4752, 0.25, 0.6985], ["O", "8d", 0.1803, 0.0092, 0.6182]], "relaxed_in": "r²SCAN", "starting_structure": "a calculated one from the Alexandria database"}, "ground_state": {"method": "r²SCAN", "program": "dft", "energy_above_hull_meV_per_atom": 0, "magnetic_order": "antiferromagnetic"}, "notes_on_the_results": {"notes": ["Holes, whose edge lies at the zone-boundary point k = (0.5, 0, 0): 1.67 mₑ along b, 10.4 along a and 80 along c, with a harmonic mean of 4.25. Their density-of-states mass, with all bands and valleys, is 9.69 mₑ. Two bands of one spin meet at the edge.", "The gap of these bands, 0.84 eV, is well under HSE06's, 2.01, so their edges may be other states than the real ones, or have other shapes.", "The remaining notes are on the crystal's structure and ground state.", "The ground state's band edges weren't searched for again with spin–orbit coupling, so its gap with that may be too wide.", "Without a U, the gap in r²SCAN of a compound with moments on an open d shell can be several times too narrow."]}, "run_times": {"this_property": ["r²SCAN single point with band energies, 6 runs (32 atoms, 80 k-points, spin-polarised): from 41 s (bands at 1 k-point) to 5.6 min (bands at 320 k-points) on 16 vCPUs, summing to 18 min.", "BoltzTraP2, band interpolation and Boltzmann transport (32 atoms, 24 bands, 417 irreducible k-points): 6 s on 4 vCPUs (AMD EPYC).", "Together these used 4.8 vCPU-hours."]}}